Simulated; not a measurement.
{"material": "amorphous SiO₂/largely crystalline HfO₂ with an oxide layer of 50% Na and 50% Ti", "family": "dipole layers between amorphous silica and largely crystalline hafnia", "design": {"dopant": "Ti", "codopant": "Na", "share": 50}, "added_cations_1e14_per_cm2": {"Na": 3.63, "Ti": 3.63}, "method": "Learned potentials made this structure. NEP89 quenched the two films, and PET-MAD relaxed them, and then, with every mass set to 25 u, melted the middle of the stack at 5000 K, held it at 3200 K for 4.5 ps, cooled it to 1400 K in 9 ps and then to 100 K, and relaxed it. r²SCAN at 500 eV (PAW, Γ point, dipole correction) then relaxed it for up to 12 steps, towards 0.12 eV/Å. Atoms tagged 0 stayed where the potentials put them, and those tagged 2 moved as one body. The undoped stacks' and crystalline oxides' values were calculated beforehand in the DFT code, with the same PAW files. A threshold shift is the vacuum step of a blank, which is the same stack with a layer of HfO₂, less this stack's.", "check_against_measurements": "This method missed its check: for six elements, differences between mean shifts were 0.32 V off, where 0.25 was allowed and predicting no change gives 0.44. That supports a large change's direction, and not its size. The other quantities are unchecked. No measured shift was compared for Na. Measured with Ti alone, in other stacks: about +0.25 V for 1 nm of its oxide (Maeng et al., Applied Physics Letters 96, 082905, 2010).", "limits": "There is no silicon channel, gate metal or fixed charge, and the layer was put at the interface by hand. The potentials have no explicit long-range electrostatics. PET-MAD's energies favour large dipoles more than r²SCAN's do, so it probably exaggerates differences between layers. The slab's free faces can set its gap. The melt's height is fixed by an assumed volume for each oxide, which the added thickness mostly repeats.", "note": "This is one small glass. Its step scatters from glass to glass by 0.6 to 1.2 V, depending on the layer, so only the mean of many is a prediction. A state's shares are as the DFT code divides it among the atoms, and another division would give other shares.", "zero_of_the_shifts": "The blank only adds HfO₂ to HfO₂, which should shift nothing, yet its vacuum step lies 0.26 ± 0.05 V from that of the stack with no layer, for an unknown cause. So the zero of these shifts is unsure by about that much, and those from the blank were mostly more negative than the measured ones.", "threshold_shift_of_all_cells_V": {"mean": -0.97, "standard_error": 0.075, "cells": 127, "mean_from_the_stack_with_no_layer": -0.704}, "r2SCAN": {"vacuum_step_hafnia_less_silica_eV": -0.546, "slab_gap_eV": 3.215, "highest_filled_state_shares": {"O": 0.95, "Si": 0.0, "Hf": 0.05, "Na": 0.0, "Ti": 0.0}, "lowest_empty_state_shares": {"O": 0.22, "Si": 0.02, "Hf": 0.02, "Na": 0.0, "Ti": 0.73}, "threshold_shift_V": -0.869, "largest_force_left_eV_per_angstrom": 0.095, "dopants": {"Na": {"effective_coordination_number": 4.17, "oxygen_bond_angstrom": 2.392, "share_of_its_oxygens_on_Si": 0.35, "share_of_its_oxygens_on_Hf": 0.76}, "Ti": {"effective_coordination_number": 3.96, "oxygen_bond_angstrom": 1.841, "share_of_its_oxygens_on_Si": 0.47, "share_of_its_oxygens_on_Hf": 0.47}}, "Si_O_Si_bridges": 42, "oxygens_on_one_Si": 12, "O_O_bonds": 0}, "structure_from_the_learned_potentials": {"cell_angstrom": [10.5, 10.5, 28.0], "elements": "O O O O O Si Si O Si Si Si O Si Si O O O Si O Si Si O O Si Si Si O O O O O Si O O O O O O O O Si O O O Si O O O O O O O O Si O O O Si Si O Si Si Si O Si O Si O O O O O Hf O O O Hf O Hf O O O O O O O Hf O O O Hf Hf O O O O Hf O O O O O O Hf Hf O Hf O Hf O O Hf O O Hf Hf O O Hf O Hf O Hf O Hf O Hf O O Hf O Hf O O Hf O O O O O O O Hf Hf O O O Na O Na O O O Ti Na Na O Ti O Ti Ti O", "tags": "101011000000111100101101001100010011001110100001010111001011010010110110211222221212112212212221212111111112222111222112211211122212121221211211111111111111111111", "positions_angstrom": [[2.048, 7.703, 11.653], [6.463, 9.793, 5.09], [7.541, 3.911, 11.824], [7.145, 3.904, 5.471], [3.878, 4.645, 17.049], [9.285, 0.761, 8.812], [5.062, 9.721, 5.928], [4.737, 3.018, 6.014], [2.286, 0.317, 6.008], [1.471, 7.931, 7.276], [6.609, 5.971, 8.363], [3.157, 4.156, 7.744], [1.301, 7.273, 10.278], [9.16, 3.864, 11.734], [1.455, 8.11, 8.896], [2.009, 5.021, 14.935], [5.326, 6.929, 7.988], [5.747, 4.28, 6.206], [10.235, 7.635, 10.714], [3.699, 2.698, 7.204], [9.777, 9.179, 11.042], [5.376, 3.451, 10.414], [3.79, 0.089, 5.372], [0.934, 5.44, 16.101], [8.681, 3.822, 6.039], [6.807, 9.943, 8.357], [9.778, 9.977, 9.629], [6.168, 7.816, 12.19], [4.597, 8.189, 5.818], [6.177, 4.528, 7.756], [0.676, 4.201, 8.383], [4.169, 2.501, 9.953], [8.748, 3.639, 7.658], [8.982, 10.395, 5.151], [8.267, 9.264, 11.64], [6.769, 5.709, 9.949], [1.889, 9.407, 6.719], [8.011, 6.479, 7.642], [9.843, 2.1, 9.495], [7.643, 0.78, 8.782], [2.139, 4.434, 9.016], [4.516, 2.015, 8.422], [5.838, 10.334, 12.024], [9.978, 0.842, 7.367], [9.97, 1.032, 5.751], [5.452, 10.163, 7.467], [8.366, 7.775, 5.328], [2.735, 3.329, 10.076], [2.732, 6.909, 7.024], [0.296, 9.936, 12.091], [0.962, 0.732, 5.143], [7.504, 6.068, 13.73], [3.985, 1.278, 10.966], [4.386, 0.504, 12.328], [9.45, 2.54, 5.392], [2.49, 1.681, 6.881], [5.436, 5.35, 12.182], [7.912, 9.303, 5.669], [6.04, 6.509, 13.135], [6.481, 9.106, 9.732], [9.066, 6.73, 6.383], [6.297, 4.588, 11.048], [4.341, 6.862, 6.679], [4.889, 5.607, 5.774], [6.678, 9.121, 11.37], [9.337, 5.275, 5.701], [9.778, 3.598, 8.901], [4.468, 7.511, 17.052], [0.046, 7.358, 6.713], [1.928, 5.795, 9.893], [9.429, 4.433, 10.227], [7.828, 9.237, 7.303], [9.664, 9.43, 21.37], [9.631, 7.955, 13.796], [0.83, 4.446, 17.37], [0.277, 0.681, 21.091], [6.996, 7.68, 22.461], [5.844, 2.43, 22.9], [4.405, 2.428, 21.381], [3.036, 9.422, 22.843], [9.586, 9.33, 19.265], [0.592, 5.931, 22.906], [6.957, 4.656, 18.033], [5.845, 5.934, 22.9], [10.317, 8.41, 16.718], [6.797, 9.503, 18.342], [6.997, 4.181, 22.466], [3.035, 5.925, 22.854], [4.108, 9.493, 19.21], [0.278, 4.179, 21.094], [9.662, 2.431, 21.373], [3.339, 7.619, 18.857], [2.999, 0.679, 20.895], [5.525, 4.178, 21.084], [3.036, 2.421, 22.859], [3.207, 9.942, 12.652], [9.663, 5.931, 21.369], [1.876, 2.562, 18.869], [0.593, 2.428, 22.91], [4.454, 1.468, 13.624], [0.763, 9.808, 14.627], [4.434, 2.573, 19.258], [8.937, 0.304, 16.881], [5.471, 3.273, 17.653], [9.153, 9.294, 15.37], [9.955, 5.763, 15.499], [1.864, 9.167, 16.217], [5.526, 7.677, 21.075], [4.408, 5.927, 21.38], [3.002, 7.666, 20.895], [8.284, 2.434, 22.838], [0.1, 7.667, 18.613], [4.112, 1.742, 16.993], [1.656, 6.267, 19.167], [1.745, 7.676, 22.48], [1.743, 4.176, 22.486], [8.252, 4.18, 20.881], [4.031, 9.894, 15.851], [3.553, 6.205, 15.644], [8.252, 0.685, 20.881], [6.993, 0.681, 22.464], [9.44, 5.974, 19.05], [3.024, 0.993, 18.636], [8.284, 9.431, 22.831], [8.851, 4.061, 18.41], [1.858, 0.414, 17.11], [8.212, 0.391, 18.772], [3.0, 4.168, 20.902], [0.594, 9.428, 22.907], [4.409, 9.427, 21.372], [1.776, 8.74, 18.326], [1.745, 0.676, 22.482], [8.863, 0.712, 14.392], [0.28, 7.681, 21.086], [2.544, 4.462, 18.795], [5.845, 9.43, 22.894], [8.284, 5.934, 22.833], [2.593, 7.936, 14.518], [8.255, 7.678, 20.879], [7.467, 8.231, 15.843], [4.232, 5.839, 19.324], [5.523, 0.68, 21.079], [7.83, 1.815, 15.934], [5.862, 9.052, 16.691], [9.345, 2.316, 19.232], [8.932, 3.337, 16.528], [9.695, 2.411, 12.17], [1.654, 3.84, 13.025], [0.998, 1.987, 14.138], [7.116, 5.708, 15.959], [7.029, 1.861, 17.912], [6.389, 0.23, 15.625], [5.116, 6.518, 14.456], [10.372, 1.062, 13.31], [6.946, 6.866, 19.2], [0.66, 2.221, 16.646], [9.942, 4.972, 12.662], [4.76, 1.078, 15.407], [6.039, 2.805, 15.682], [9.31, 6.238, 13.844], [1.868, 8.854, 13.102], [1.788, 6.779, 16.649]]}, "structure_after_r2SCAN": {"cell_angstrom": [10.5, 10.5, 28.0], "elements": "O O O O O Si Si O Si Si Si O Si Si O O O Si O Si Si O O Si Si Si O O O O O Si O O O O O O O O Si O O O Si O O O O O O O O Si O O O Si Si O Si Si Si O Si O Si O O O O O Hf O O O Hf O Hf O O O O O O O Hf O O O Hf Hf O O O O Hf O O O O O O Hf Hf O Hf O Hf O O Hf O O Hf Hf O O Hf O Hf O Hf O Hf O Hf O O Hf O Hf O O Hf O O O O O O O Hf Hf O O O Na O Na O O O Ti Na Na O Ti O Ti Ti O", "tags": "101011000000111100101101001100010011001110100001010111001011010010110110211222221212112212212221212111111112222111222112211211122212121221211211111111111111111111", "positions_angstrom": [[2.1, 7.756, 11.608], [6.463, 9.793, 5.09], [7.622, 3.937, 11.83], [7.145, 3.904, 5.471], [4.061, 4.881, 16.92], [9.264, 0.783, 8.802], [5.062, 9.721, 5.928], [4.737, 3.018, 6.014], [2.286, 0.317, 6.008], [1.471, 7.931, 7.276], [6.609, 5.971, 8.363], [3.157, 4.156, 7.744], [1.316, 7.302, 10.272], [9.243, 3.968, 11.704], [1.46, 8.129, 8.886], [2.089, 5.209, 14.852], [5.326, 6.929, 7.988], [5.747, 4.28, 6.206], [10.254, 7.668, 10.715], [3.699, 2.698, 7.204], [9.806, 9.223, 11.021], [5.421, 3.462, 10.427], [3.79, 0.089, 5.372], [1.024, 5.654, 16.011], [8.681, 3.822, 6.039], [6.807, 9.943, 8.357], [9.74, 9.975, 9.586], [6.134, 7.882, 12.101], [4.597, 8.189, 5.818], [6.177, 4.528, 7.756], [0.676, 4.201, 8.383], [4.201, 2.537, 9.941], [8.748, 3.639, 7.658], [8.982, 10.395, 5.151], [8.303, 9.291, 11.646], [6.798, 5.709, 9.942], [1.889, 9.407, 6.719], [8.011, 6.479, 7.642], [9.819, 2.119, 9.492], [7.625, 0.805, 8.748], [2.14, 4.449, 9.014], [4.516, 2.015, 8.422], [5.912, 10.424, 12.008], [9.978, 0.842, 7.367], [9.97, 1.032, 5.751], [5.452, 10.163, 7.467], [8.366, 7.775, 5.328], [2.774, 3.375, 10.082], [2.732, 6.909, 7.024], [0.372, 10.026, 11.969], [0.962, 0.732, 5.143], [7.646, 6.271, 13.581], [4.014, 1.278, 10.89], [4.45, 0.589, 12.278], [9.45, 2.54, 5.392], [2.49, 1.681, 6.881], [5.518, 5.374, 12.191], [7.912, 9.303, 5.669], [6.128, 6.594, 13.063], [6.502, 9.128, 9.727], [9.066, 6.73, 6.383], [6.358, 4.592, 11.058], [4.341, 6.862, 6.679], [4.889, 5.607, 5.774], [6.714, 9.187, 11.354], [9.337, 5.275, 5.701], [9.774, 3.614, 8.897], [4.61, 7.766, 16.864], [0.046, 7.358, 6.713], [1.912, 5.812, 9.882], [9.433, 4.51, 10.179], [7.828, 9.237, 7.303], [9.951, 9.73, 21.203], [9.908, 8.104, 13.682], [0.884, 4.68, 17.302], [0.564, 0.98, 20.923], [7.283, 7.98, 22.294], [6.131, 2.73, 22.733], [4.692, 2.728, 21.213], [3.323, 9.721, 22.675], [9.877, 9.638, 19.101], [0.879, 6.23, 22.739], [7.273, 4.881, 17.809], [6.132, 6.233, 22.733], [10.522, 8.687, 16.592], [7.06, 9.742, 18.185], [7.284, 4.48, 22.299], [3.322, 6.225, 22.687], [4.382, 9.788, 19.011], [0.565, 4.478, 20.926], [9.949, 2.73, 21.206], [3.617, 7.896, 18.715], [3.286, 0.978, 20.728], [5.812, 4.478, 20.917], [3.323, 2.72, 22.692], [3.274, 10.038, 12.608], [9.95, 6.23, 21.202], [2.126, 2.842, 18.723], [0.88, 2.727, 22.743], [4.529, 1.646, 13.493], [0.924, 10.041, 14.477], [4.687, 2.877, 19.088], [9.154, 0.532, 16.705], [5.754, 3.53, 17.478], [9.34, 9.499, 15.256], [10.027, 5.98, 15.433], [2.083, 9.475, 16.099], [5.813, 7.976, 20.908], [4.694, 6.226, 21.212], [3.289, 7.966, 20.727], [8.57, 2.734, 22.671], [0.366, 7.935, 18.47], [4.334, 2.014, 16.843], [1.952, 6.53, 19.037], [2.032, 7.975, 22.312], [2.03, 4.475, 22.319], [8.539, 4.48, 20.714], [4.201, 10.141, 15.724], [3.661, 6.405, 15.555], [8.539, 0.984, 20.714], [7.28, 0.981, 22.296], [9.697, 6.276, 18.883], [3.273, 1.286, 18.488], [8.571, 9.731, 22.664], [9.222, 4.333, 18.159], [2.069, 0.703, 16.975], [8.468, 0.649, 18.606], [3.287, 4.468, 20.735], [0.881, 9.728, 22.74], [4.696, 9.726, 21.205], [2.051, 8.986, 18.135], [2.032, 0.976, 22.314], [9.024, 0.869, 14.223], [0.567, 7.981, 20.918], [2.813, 4.722, 18.685], [6.132, 9.73, 22.726], [8.571, 6.234, 22.666], [2.707, 8.11, 14.441], [8.542, 7.978, 20.711], [7.636, 8.461, 15.697], [4.541, 6.13, 19.152], [5.81, 0.98, 20.911], [8.03, 2.028, 15.744], [6.048, 9.306, 16.578], [9.596, 2.602, 19.031], [9.182, 3.493, 16.3], [9.865, 2.546, 12.093], [1.761, 4.022, 12.952], [1.162, 2.166, 14.049], [7.28, 6.052, 15.846], [7.225, 2.065, 17.721], [6.558, 0.448, 15.481], [5.256, 6.642, 14.406], [10.572, 1.196, 13.219], [7.27, 7.054, 19.052], [0.874, 2.468, 16.472], [10.04, 5.095, 12.594], [4.944, 1.322, 15.272], [6.254, 3.042, 15.499], [9.454, 6.417, 13.74], [1.919, 8.955, 13.035], [1.867, 6.971, 16.555]]}, "run_times": ["melt and quench of 2 cells with the learned potential PET-MAD, 64 runs (162 atoms): 1,758 to 5,861 s each on 4 vCPUs (AMD EPYC, Intel Xeon).", "r²SCAN relaxation, 127 runs (162 atoms): 90 to 885 s each on 16 vCPUs (AMD EPYC, Intel Xeon).", "HSE06 single point, 4 runs (162 atoms): 445 to 780 s each on 16 vCPUs (AMD EPYC, Intel Xeon)."]}